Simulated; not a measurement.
{"material": "amorphous Ge₃₂Te₆₈", "nominal_atomic_percent": {"Ge": 32.0, "Te": 68.0}, "how_its_cells_were_made": "A learned potential (a NEP) cooled 6 melts of about 100 atoms (starting temperature 1200 K) at 0.7 K/ps, under 0.3 GPa, and another, PET-MAD, annealed them. VASP, in r²SCAN+rVV10 without spin, then relaxed each glass's atoms and volume at 0 K. The melts were cooled under a load, which was chosen to bring six trial glasses near their measured densities. So fast a quench leaves more disorder than a real glass has, and the composition may really crystallise or unmix.", "cell": "Number 3 of 6. One cell's values scatter about the glass's.", "atoms_in_the_cell": {"Ge": 32, "Te": 68}, "structure": {"method": "A learned potential's quench, last relaxed in r²SCAN+rVV10 by our DFT code.", "cubic_cell_side_angstrom": 14.968, "positions_angstrom": {"Ge": [[1.55, 4.39, 5.54], [10.41, 3.31, 4.13], [2.9, 13.69, 11.23], [2.97, 14.12, 4.57], [1.08, 0.02, 1.9], [8.1, 4.57, 1.5], [13.89, 4.1, 13.9], [2.02, 11.1, 7.0], [2.09, 10.24, 2.81], [11.61, 6.03, 1.39], [2.13, 0.15, 8.1], [10.02, 13.26, 5.57], [7.68, 13.89, 9.98], [0.8, 2.11, 11.02], [5.41, 6.78, 2.6], [14.04, 5.62, 10.68], [0.24, 8.2, 8.05], [13.96, 2.94, 2.61], [0.2, 3.7, 7.53], [4.65, 6.78, 10.05], [8.39, 14.79, 3.33], [4.78, 2.8, 2.54], [3.23, 7.45, 5.94], [5.82, 10.65, 11.26], [11.73, 10.44, 8.13], [12.22, 8.01, 13.2], [4.94, 5.37, 14.54], [3.55, 8.46, 14.6], [8.94, 7.65, 9.4], [0.78, 0.78, 14.43], [3.2, 11.94, 14.14], [8.88, 8.98, 5.71]], "Te": [[10.72, 4.51, 14.35], [14.93, 9.97, 5.92], [6.78, 8.18, 11.1], [9.33, 10.36, 9.2], [7.63, 7.17, 7.09], [4.28, 10.82, 1.26], [14.08, 5.48, 2.04], [8.36, 11.31, 1.8], [5.42, 12.47, 9.42], [9.15, 3.61, 6.39], [9.79, 14.33, 13.96], [3.42, 1.18, 10.16], [6.88, 12.25, 4.0], [10.02, 1.37, 7.79], [12.94, 3.35, 11.37], [7.47, 14.03, 0.92], [12.62, 2.03, 4.7], [7.42, 4.67, 11.79], [6.51, 4.71, 3.74], [7.44, 11.88, 12.88], [3.95, 0.87, 6.28], [8.55, 8.68, 3.15], [6.07, 4.6, 9.39], [12.06, 12.94, 7.42], [11.44, 10.33, 12.25], [13.68, 9.92, 9.81], [11.77, 8.54, 0.78], [4.22, 14.23, 13.57], [7.3, 0.62, 12.12], [10.31, 6.43, 12.33], [11.93, 14.15, 2.58], [8.13, 11.42, 6.52], [9.13, 10.0, 13.97], [11.85, 12.81, 0.18], [12.7, 4.48, 7.15], [3.34, 9.05, 8.09], [0.32, 12.38, 2.34], [6.34, 1.41, 4.27], [9.27, 2.48, 11.56], [7.43, 0.32, 7.72], [0.73, 6.88, 5.17], [13.24, 1.7, 0.28], [3.95, 4.97, 6.44], [11.68, 11.76, 4.08], [3.71, 14.66, 2.14], [6.14, 3.03, 0.06], [6.56, 7.37, 0.29], [10.54, 13.68, 9.89], [1.44, 2.6, 3.52], [4.95, 8.69, 4.33], [3.36, 10.21, 12.13], [11.6, 0.4, 11.87], [0.53, 11.64, 14.06], [10.26, 5.87, 3.62], [1.67, 3.09, 13.54], [11.51, 8.95, 5.96], [14.68, 1.2, 8.09], [9.44, 2.2, 1.99], [1.39, 4.76, 9.65], [3.92, 11.83, 5.4], [12.72, 6.82, 8.7], [3.15, 5.95, 1.48], [1.06, 12.75, 8.78], [0.24, 14.34, 12.26], [0.87, 9.12, 0.5], [0.39, 13.7, 4.86], [3.53, 6.1, 12.45], [14.72, 7.25, 12.66]]}}, "density": {"method": "The volume that VASP's r²SCAN+rVV10 gave after the learned potential's quench.", "known_error": "It was about 4% under the measured density in 32 chalcogenide glasses and films.", "g_per_cm3": 5.45}, "thermal_conductivity": {"method": "Calculated by the harmonic theory of Allen and Feldman, in r²SCAN+rVV10 without spin, by our plane-wave PAW DFT code. That relaxed the cell's atoms again at its volume, to 0.003 eV/Å, and found its force constants by perturbation theory, at 300 eV and Γ. They were interpolated to 4×4×4 wavevectors. The long-ranged forces of the Born charges are left out in this cell, and the levels there are smeared by 0.05 eV. A mode's diffusivity sums its couplings to the others by the heat flux, and we gave that sum's delta function a Gaussian's standard deviation of 0.29 meV, which is four spacings of the lower half of the modes. The modes have Bose–Einstein statistics, and the structure is frozen at every temperature. Anharmonicity, the long free paths of sound waves, any electrons' heat and a film's interfaces are left out.", "known_error": "It usually reads low, and it failed its check on changes. For about 35 chalcogenide glasses and films at room temperature, it gave a median of about 0.75 of the measured value, and 0.6 to 1.15 for eight in ten. Most bulk selenides read about 0.7, as did Ge₂Sb₂Te₅, the best-measured film, while one laboratory's films and two Te-rich glasses mostly read high. It followed the changes among bulk Ge–Ga–Se glasses, but among like tellurides it did worse than assuming none. Other temperatures are unchecked, and many such glasses soften or crystallise below 600 K.", "at_300_k_w_per_m_k": 0.137, "along_x_y_and_z_at_300_k_w_per_m_k": [0.111, 0.158, 0.143], "by_temperature_w_per_m_k": {"100 K": 0.129, "150 K": 0.134, "200 K": 0.136, "250 K": 0.137, "300 K": 0.137, "400 K": 0.138, "500 K": 0.138, "600 K": 0.138}, "notes_on_the_results": {"cautions": ["Its response to a field was very uneven, or off by over 10% by the program's estimate, so it was run again without the field."]}}, "run_times": ["r²SCAN+rVV10 relaxation, perturbation theory with a field and Allen–Feldman sums in our DFT code (100 atoms): 2,794 s on 16 vCPUs (AMD EPYC).", "r²SCAN+rVV10 relaxation, perturbation theory and Allen–Feldman sums in our DFT code (100 atoms): 2,675 s on 16 vCPUs (AMD EPYC)."]}